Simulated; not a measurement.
{"material": "amorphous Ge₄₀Te₄₃S₁₇", "nominal_atomic_percent": {"Ge": 40.0, "S": 17.0, "Te": 43.0}, "how_its_cells_were_made": "A learned potential (a NEP) cooled 6 melts of about 100 atoms (starting temperature 1200 K) at 0.7 K/ps, under 0.3 GPa, and another, PET-MAD, annealed them. VASP, in r²SCAN+rVV10 without spin, then relaxed each glass's atoms and volume at 0 K. The melts were cooled under a load, which was chosen to bring six trial glasses near their measured densities. So fast a quench leaves more disorder than a real glass has, and the composition may really crystallise or unmix.", "cell": "Number 4 of 6. One cell's values scatter about the glass's.", "atoms_in_the_cell": {"Ge": 40, "S": 17, "Te": 43}, "structure": {"method": "A learned potential's quench, last relaxed in r²SCAN+rVV10 by our DFT code.", "cubic_cell_side_angstrom": 14.492, "positions_angstrom": {"Ge": [[7.13, 13.03, 11.23], [2.6, 7.24, 8.38], [12.52, 12.57, 2.43], [5.33, 13.24, 4.06], [7.46, 1.3, 14.19], [12.14, 13.57, 8.0], [6.6, 4.9, 9.24], [2.87, 13.99, 8.05], [4.69, 10.1, 4.03], [14.11, 4.19, 14.35], [12.14, 11.95, 13.54], [8.83, 13.31, 2.2], [9.42, 8.25, 1.14], [6.75, 7.23, 10.09], [11.21, 1.01, 10.14], [4.55, 2.08, 4.92], [5.01, 5.72, 1.83], [13.31, 7.25, 7.18], [12.65, 9.01, 1.28], [0.94, 13.5, 5.34], [11.33, 10.84, 5.52], [6.36, 4.9, 12.86], [9.88, 12.34, 0.11], [4.74, 7.95, 7.15], [12.18, 5.92, 3.57], [13.44, 0.63, 0.28], [1.21, 8.91, 12.23], [13.26, 4.47, 10.44], [3.17, 8.77, 0.96], [4.67, 13.43, 0.49], [5.23, 9.22, 10.63], [1.55, 6.88, 1.35], [5.4, 13.57, 7.83], [7.27, 8.03, 6.77], [10.56, 5.02, 7.88], [10.26, 9.11, 12.07], [6.5, 11.33, 8.0], [12.01, 1.71, 3.07], [2.77, 12.72, 11.8], [7.26, 4.85, 5.28]], "S": [[7.85, 6.96, 4.88], [11.63, 10.91, 11.64], [0.7, 6.14, 13.9], [3.13, 9.59, 13.41], [10.13, 14.47, 8.3], [13.08, 13.9, 12.94], [11.47, 1.52, 0.77], [4.65, 10.0, 8.41], [3.88, 8.23, 5.15], [10.81, 9.74, 2.34], [14.17, 14.22, 2.19], [13.13, 14.18, 9.87], [4.59, 4.99, 14.24], [8.03, 0.89, 1.83], [7.4, 6.81, 12.25], [4.15, 11.96, 5.44], [1.33, 12.52, 7.45]], "Te": [[10.55, 13.91, 4.12], [14.18, 10.84, 0.28], [7.67, 10.45, 5.88], [0.83, 8.92, 7.4], [1.31, 11.02, 10.57], [2.41, 1.53, 6.52], [13.62, 5.1, 5.71], [5.1, 3.67, 10.98], [2.08, 13.36, 14.2], [14.26, 7.88, 3.02], [5.28, 4.56, 6.95], [12.08, 11.01, 8.01], [10.15, 3.72, 3.38], [1.34, 4.11, 10.73], [6.63, 3.95, 2.89], [6.82, 11.6, 2.48], [12.04, 3.91, 12.67], [1.06, 2.03, 13.98], [5.03, 1.15, 13.5], [9.07, 14.14, 12.72], [13.78, 11.31, 4.47], [8.97, 7.69, 8.71], [8.84, 3.63, 9.45], [8.47, 10.23, 13.87], [2.72, 5.12, 2.84], [2.51, 10.66, 2.53], [3.21, 7.39, 10.9], [5.23, 11.81, 12.57], [12.61, 6.91, 9.75], [3.8, 0.38, 2.8], [6.56, 0.51, 9.67], [1.89, 4.71, 8.13], [11.3, 8.16, 5.78], [6.56, 0.34, 5.81], [13.89, 3.98, 2.44], [2.54, 0.41, 10.47], [8.47, 3.67, 13.8], [8.3, 11.13, 9.88], [9.28, 3.22, 5.97], [12.41, 2.96, 8.48], [13.17, 0.44, 6.0], [11.57, 7.44, 14.01], [5.69, 8.2, 1.5]]}}, "density": {"method": "The volume that VASP's r²SCAN+rVV10 gave after the learned potential's quench.", "known_error": "It was about 4% under the measured density in 32 chalcogenide glasses and films.", "g_per_cm3": 4.88}, "thermal_conductivity": {"method": "Calculated by the harmonic theory of Allen and Feldman, in r²SCAN+rVV10 without spin, by our plane-wave PAW DFT code. That relaxed the cell's atoms again at its volume, to 0.003 eV/Å, and found its force constants by perturbation theory, at 300 eV and Γ. They were interpolated to 4×4×4 wavevectors. The long-ranged forces of the Born charges are left out in this cell, where the filled and empty levels at that k-point, which may be a defect's, lie within 0.5 eV, and the levels there are smeared by 0.05 eV. A mode's diffusivity sums its couplings to the others by the heat flux, and we gave that sum's delta function a Gaussian's standard deviation of 0.39 meV, which is four spacings of the lower half of the modes. The modes have Bose–Einstein statistics, and the structure is frozen at every temperature. Anharmonicity, the long free paths of sound waves, any electrons' heat and a film's interfaces are left out.", "known_error": "It usually reads low, and it failed its check on changes. For about 35 chalcogenide glasses and films at room temperature, it gave a median of about 0.75 of the measured value, and 0.6 to 1.15 for eight in ten. Most bulk selenides read about 0.7, as did Ge₂Sb₂Te₅, the best-measured film, while one laboratory's films and two Te-rich glasses mostly read high. It followed the changes among bulk Ge–Ga–Se glasses, but among like tellurides it did worse than assuming none. Other temperatures are unchecked, and many such glasses soften or crystallise below 600 K.", "at_300_k_w_per_m_k": 0.149, "along_x_y_and_z_at_300_k_w_per_m_k": [0.125, 0.158, 0.164], "by_temperature_w_per_m_k": {"100 K": 0.138, "150 K": 0.145, "200 K": 0.147, "250 K": 0.148, "300 K": 0.149, "400 K": 0.15, "500 K": 0.15, "600 K": 0.15}}, "run_times": ["r²SCAN+rVV10 relaxation, perturbation theory and Allen–Feldman sums in our DFT code (100 atoms): 938 s on 16 vCPUs (AMD EPYC)."]}